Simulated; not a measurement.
{"formula": "MgFeGaO4", "space_group": "Imma", "property": "effective masses", "method": {"name": "r²SCAN+U without spin–orbit coupling or phonons, as the bare bands' conductivity masses, averaged over each edge's carriers at 300 K", "program": "The DFT code and BoltzTraP2 26.3.1", "known_error": "We have no test on magnets, whose masses depend strongly on the functional and the U."}, "notes": ["A carrier's mass is the harmonic mean over directions.", "The distance to the next band is the least at one k-point, among the states within 0.1 eV of the edge.", "The moments are held in their order, which a real crystal may have lost at 300 K. Another order, even of nearly the same energy, can halve or double a heavy mass.", "Values are capped at 50 mₑ. A heavier mass is only rough, and the interpolation's noise can make it far too light.", "These masses can depend strongly on the U, and with the same U two codes differed by a quarter in one of our tests. Real carriers in such a crystal may hop as small polarons, which are left out.", "The remaining notes are on the crystal's structure and ground state.", "In our tests on oxides, the gap in r²SCAN with a U missed measured ones by 0.5 eV on average, and was about as often too wide as too narrow.", "r²SCAN+U can choose the wrong magnetic order, or give one to a crystal that really has none."], "structure": {"cell": {"a": 5.948, "b": 5.929, "c": 8.426}, "sites": [["Mg", "4e", 0, 0.25, 0.6259], ["Fe", "4c", 0.25, 0.25, 0.25], ["Ga", "4a", 0, 0, 0], ["O", "8h", 0, 0.0182, 0.2367], ["O", "8i", 0.226, 0.25, 0.0084]], "relaxed_in": "r²SCAN+U (U = 2.5 eV on Fe)", "starting_structure": "a calculated one, made by putting other elements into a structure from the Materials Project or the Crystallography Open Database and relaxing it with the learned potential PET-OMat"}, "values": {"electron_mass_mₑ": 2.6, "electron_masses_by_direction_mₑ": {"along a": 0.9, "along b": 17, "along c": "over 50"}, "electron_density_of_states_mass_mₑ": 5.6, "effective_density_of_conduction_states_at_300_K_per_cm3": 3.4e+20, "distance_to_the_next_conduction_band_of_its_spin_eV": 0.29, "hole_mass_mₑ": 2.0, "hole_masses_by_direction_mₑ": {"along a": 0.69, "along b": 27, "along c": "over 50"}, "hole_density_of_states_mass_mₑ": 6.3, "effective_density_of_valence_states_at_300_K_per_cm3": 4e+20, "distance_to_the_next_valence_band_of_its_spin_eV": 0.25}, "ground_state": {"method": "r²SCAN+U", "program": "dft", "energy_above_hull_meV_per_atom": 38, "magnetic_order": "antiferromagnetic"}, "notes_on_the_results": {"notes": ["Electrons: 0.90 mₑ along a, 17.0 along b and 730 along c, with a harmonic mean of 2.56. Their density-of-states mass, with all bands and valleys, is 5.63 mₑ. At the edge's own wavevector, the next band of its spin lies 0.38 eV higher. Among the states within 0.1 eV of the edge, that vertical distance falls to about 0.29 eV.", "Holes: 0.69 mₑ along a, 26.7 along b and 960 along c, with a harmonic mean of 2.02. Their density-of-states mass, with all bands and valleys, is 6.31 mₑ. At the edge's own wavevector, the next band of its spin lies 0.38 eV lower. Among the states within 0.1 eV of the edge, that vertical distance falls to about 0.25 eV.", "The magnetic cell is twice as large as the crystal's primitive cell. That folds the bands, so the next band can be the same one, brought from another wavevector."]}, "run_times": {"this_property": ["r²SCAN+U single point with band energies, 5 runs (28 atoms, 150 k-points, spin-polarised): from 28 s (bands at 45 k-points) to 88 s (bands at 320 k-points) on 16 vCPUs (AMD EPYC), summing to 4.5 min.", "BoltzTraP2, band interpolation and Boltzmann transport (28 atoms, 12 bands, 428 irreducible k-points): 5 s on 4 vCPUs (AMD EPYC).", "Together these used 73 vCPU-minutes."]}}